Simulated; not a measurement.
{"formula": "AgRuVO6", "space_group": "C2/c", "property": "altermagnetism and spin splitting", "method": {"name": "r²SCAN", "program": "dft", "known_error": "Its classing of a given order agreed with a second analysis for all 137 antiferromagnets in our tests, so it is as sure as the calculated order and structure."}, "notes": ["These values belong to the calculated collinear order, which may well not be the real one, and another order would have others.", "The remaining notes are on the crystal's structure and ground state.", "r²SCAN can choose the wrong magnetic order, or give one to a crystal that really has none."], "caution": "The crystal's structure or ground state is in some doubt; see the notes after the results.", "structure": {"cell": {"a": 4.97, "b": 8.825, "c": 9.364, "beta": 91.01}, "sites": [["Ag", "4a", 0, 0, 0], ["Ru", "4e", 0, 0.3541, 0.25], ["V", "4e", 0, 0.684, 0.25], ["O", "8f", 0.1407, 0.4776, 0.8596], ["O", "8f", 0.1828, 0.17, 0.8645], ["O", "8f", 0.1987, 0.2073, 0.3591]], "relaxed_in": "r²SCAN", "starting_structure": "a calculated one from the Alexandria database"}, "values": {"is_altermagnet": false, "largest_spin_moment_within_a_sphere_μB": 1.25}, "ground_state": {"method": "r²SCAN", "program": "dft", "energy_above_hull_meV_per_atom": 66, "magnetic_order": "antiferromagnetic", "kind_of_order_is_decided_in_this_method": false}, "notes_on_the_results": {"notes": ["In the calculated order, spins are parallel out to 4.97 Å, and opposed in all of the Ru–Ru pairs at 5.06 Å and in none at 5.34 Å. The real crystal's pattern can be another.", "It isn't an altermagnet, since a translation takes one spin's atoms to the other's, which makes the two spins' bands the same at every k-point. None of the orders that were searched is one.", "The remaining notes are on the crystal's structure and ground state.", "The crystal's relaxation began in space group P-31c with 18 atoms in the primitive cell, and didn't keep that symmetry.", "The magnetic order is undecided, since the states that were compared may fill their orbitals differently.", "Against the structure on which the magnetic orders were first compared, the lowest one's relaxation strains the crystal by up to 1.6% and shifts atoms by up to 0.20 Å.", "Without a U, the gap in r²SCAN of a compound with moments on an open d shell can be several times too narrow.", "The ground state leaves out spin–orbit coupling, which is strong on Ru, and can change or remove the moments, and with them the order and any gap."]}}